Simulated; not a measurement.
{"material": "amorphous Ta₀.₈Zr₀.₂O₂.₄ on InAs", "family": "amorphous insulators on silicon, germanium and other cubic channels", "design": {"channel": "InAs", "host": "Ta", "guest": "Zr", "share": 0.2, "nitrogen": 0}, "what": "one periodic stack of amorphous Ta₀.₈Zr₀.₂O₂.₄ and InAs(001), with two interfaces", "formula": "In48Ta36Zr9As40O120", "method": "A stack is periodic, with two abrupt interfaces on InAs(001), and has no native oxide, interlayer, hydrogen or fixed charge. Both of the channel's faces end in In. The insulator has just enough extra anions to take the electrons of the faces' cut bonds. The insulator was melted and quenched between the faces by the learned potential PET-MAD, with every mass set to 25 u, under restraints that keep the channel whole, its back bonds free of anions, the anions apart and the film unpolarised. Then r²SCAN relaxed it for up to about eight steps at one k-point, with the channel's inner planes held, and lined up the two sides by the potentials at their atoms. The insulator's edges are medians over 6 cells of the glass alone, which PET-MAD quenched and r²SCAN relaxed. They are from PBE0 with 1/ε∞ of exact exchange, in one snapshot of PET-MAD's zero-point and 300 K vibrations. The channel's edges are HSE06's at r²SCAN's lattice, with the valence edge raised as spin–orbit coupling raises r²SCAN's. The code is our DFT code, but for the channel's lattice and spin–orbit shift and the glass's ε∞, which are VASP's.", "check_against_measurements": {"summary": "This method failed its check, against internal photoemission from one group on 12 channels and photoemission from seven groups on silicon. Between channels, a change in the insulator's conduction edge over the channel's valence edge was 0.68 eV off (root mean square), where 0.5 was allowed and predicting no change gives 0.70. A change of insulator was 0.69 eV off for electrons, against 0.64, and 0.87 for holes, against 0.92. Without silica, both were about twice as far off as predicting no change. Against internal photoemission, the conduction edges of insulators other than silica lay 0.5 eV too low on silicon, on average, and 0.5 eV too high on germanium. Barriers for holes were 0.7 eV too high on average, and Al₂O₃'s and HfO₂'s on silicon 0.9 to 2.3 eV too high. Nine of the alloy channels weren't compared, SiGe among them. The channel's gap, which the barrier for electrons subtracts, is unchecked, as are the density, the permittivity and the bonds.", "properties": {}}, "caveats": ["The potential feels no long-range field, and it sets where the ions near the interface end up, and so the interface's dipole. Melting eight pairs again in r²SCAN moved their mean barriers by up to 0.7 eV, and the standard errors leave that out.", "A stack has a gap if r²SCAN gives it over 0.3 eV at its one k-point. The others are averaged in, and the mean is unsound if they are the majority.", "By our own rule, a cell is partly crystallised if its cations' strongest Bragg peak is over half a perfect crystal's. Glassy ones have 0.15 to 0.4 of it, and some lie between.", "The hybrid's gaps of these glasses can miss those of real films by about 2 eV either way. Silica's is 9.9 eV against a measured 8.9 (Afanas'ev and Stesmans, 2000)."], "this_stack": {"electron_barrier_ev": 2.507, "hole_barrier_ev": 2.82, "r2scan_gap_at_one_k_point_ev": 1.14}, "mean_of_all_stacks": {"electron_barrier_ev": 2.699, "hole_barrier_ev": 2.628, "percent_with_a_gap": 100.0}, "partly_crystallised": false, "strongest_bragg_peak_of_the_cations": 0.185, "mean_atom_of_the_channel_faces": {"bonds_to_insulator_anions": 2.562, "bonds_to_insulator_cations": 0.0, "bonds_along_the_face": 0.0, "share_with_under_four_bonds": 0.0}, "largest_force_left_ev_angstrom": 0.114, "quench_ps": 14.1, "structure_from_learned_potential": {"lattice_angstrom": [[12.219, 0.0, 0.0], [0.0, 12.219, 0.0], [0.0, 0.0, 34.06]], "sites_fractional": [["In", 0.9734, 0.9788, 0.4491], ["In", 0.2525, 0.2994, 0.4622], ["In", 0.9646, 0.492, 0.4483], ["In", 0.2122, 0.7418, 0.4486], ["In", 0.5121, 0.0487, 0.4496], ["In", 0.7463, 0.2573, 0.4539], ["In", 0.5171, 0.5092, 0.4308], ["In", 0.723, 0.7787, 0.4546], ["As", 0.1157, 0.3801, 0.4077], ["As", 0.357, 0.1446, 0.4081], ["As", 0.1193, 0.8832, 0.4026], ["As", 0.3624, 0.635, 0.4046], ["As", 0.6384, 0.3669, 0.3956], ["As", 0.8675, 0.1262, 0.4076], ["As", 0.6098, 0.8921, 0.4046], ["As", 0.8585, 0.6405, 0.4046], ["In", 0.9991, 0.2484, 0.3607], ["In", 0.2553, 0.0064, 0.3603], ["In", 0.9965, 0.7473, 0.3594], ["In", 0.2448, 0.4986, 0.3596], ["In", 0.4937, 0.246, 0.3591], ["In", 0.7501, 0.0017, 0.3588], ["In", 0.4965, 0.7531, 0.359], ["In", 0.7581, 0.5065, 0.3574], ["As", 0.125, 0.125, 0.3139], ["As", 0.375, 0.375, 0.3139], ["As", 0.125, 0.625, 0.3139], ["As", 0.375, 0.875, 0.3139], ["As", 0.625, 0.125, 0.3139], ["As", 0.875, 0.375, 0.3139], ["As", 0.625, 0.625, 0.3139], ["As", 0.875, 0.875, 0.3139], ["In", 0.0, 0.0, 0.2691], ["In", 0.25, 0.25, 0.2691], ["In", 0.0, 0.5, 0.2691], ["In", 0.25, 0.75, 0.2691], ["In", 0.5, 0.0, 0.2691], ["In", 0.75, 0.25, 0.2691], ["In", 0.5, 0.5, 0.2691], ["In", 0.75, 0.75, 0.2691], ["As", 0.125, 0.375, 0.2242], ["As", 0.375, 0.125, 0.2242], ["As", 0.125, 0.875, 0.2242], ["As", 0.375, 0.625, 0.2242], ["As", 0.625, 0.375, 0.2242], ["As", 0.875, 0.125, 0.2242], ["As", 0.625, 0.875, 0.2242], ["As", 0.875, 0.625, 0.2242], ["In", 0.0, 0.25, 0.1794], ["In", 0.25, 0.0, 0.1794], ["In", 0.0, 0.75, 0.1794], ["In", 0.25, 0.5, 0.1794], ["In", 0.5, 0.25, 0.1794], ["In", 0.75, 0.0, 0.1794], ["In", 0.5, 0.75, 0.1794], ["In", 0.75, 0.5, 0.1794], ["As", 0.125, 0.125, 0.1345], ["As", 0.375, 0.375, 0.1345], ["As", 0.125, 0.625, 0.1345], ["As", 0.375, 0.875, 0.1345], ["As", 0.625, 0.125, 0.1345], ["As", 0.875, 0.375, 0.1345], ["As", 0.625, 0.625, 0.1345], ["As", 0.875, 0.875, 0.1345], ["In", 0.0033, 0.9959, 0.0924], ["In", 0.2536, 0.2463, 0.0903], ["In", 0.9953, 0.5065, 0.0925], ["In", 0.2576, 0.7456, 0.0881], ["In", 0.5044, 0.9957, 0.0878], ["In", 0.7515, 0.2416, 0.0901], ["In", 0.5044, 0.4953, 0.091], ["In", 0.753, 0.7464, 0.0895], ["As", 0.1328, 0.3903, 0.0526], ["As", 0.3656, 0.1131, 0.0439], ["As", 0.1315, 0.8824, 0.0473], ["As", 0.3831, 0.6121, 0.0447], ["As", 0.6203, 0.3623, 0.0455], ["As", 0.8737, 0.1076, 0.0465], ["As", 0.6259, 0.8615, 0.0421], ["As", 0.8908, 0.6349, 0.0441], ["In", 0.0076, 0.2508, 0.0181], ["In", 0.2185, 0.023, 0.9918], ["In", 0.0557, 0.7541, 0.9916], ["In", 0.2433, 0.5021, 0.997], ["In", 0.4587, 0.2649, 0.0022], ["In", 0.7882, 0.9438, 0.9998], ["In", 0.5341, 0.6971, 0.9971], ["In", 0.7794, 0.4733, 0.0137], ["O", 0.0705, 0.6759, 0.4749], ["Ta", 0.7783, 0.3739, 0.682], ["O", 0.9666, 0.6471, 0.616], ["O", 0.7075, 0.3316, 0.9454], ["Ta", 0.9703, 0.4601, 0.9423], ["O", 0.6421, 0.2992, 0.6751], ["Ta", 0.7399, 0.528, 0.5026], ["O", 0.7063, 0.0428, 0.8191], ["O", 0.232, 0.0297, 0.5138], ["O", 0.5164, 0.4899, 0.6878], ["O", 0.2635, 0.3624, 0.5941], ["O", 0.9082, 0.9155, 0.7054], ["Zr", 0.6853, 0.668, 0.8474], ["O", 0.4894, 0.5486, 0.6089], ["O", 0.893, 0.8196, 0.9717], ["O", 0.9979, 0.1798, 0.5655], ["O", 0.1774, 0.8734, 0.9602], ["O", 0.2205, 0.1412, 0.5754], ["Ta", 0.2802, 0.7705, 0.9367], ["Ta", 0.5619, 0.467, 0.5702], ["O", 0.3296, 0.8873, 0.9037], ["Ta", 0.0605, 0.331, 0.6846], ["Ta", 0.6342, 0.4652, 0.9307], ["Ta", 0.0472, 0.7723, 0.6037], ["Ta", 0.358, 0.0682, 0.542], ["Ta", 0.9421, 0.7154, 0.5021], ["Zr", 0.2089, 0.2613, 0.9419], ["Ta", 0.3466, 0.4181, 0.7743], ["O", 0.0339, 0.3832, 0.6336], ["O", 0.1891, 0.2436, 0.6635], ["O", 0.6297, 0.1366, 0.8866], ["O", 0.4352, 0.4283, 0.5412], ["Ta", 0.4083, 0.3377, 0.8714], ["O", 0.0782, 0.4627, 0.7082], ["O", 0.7534, 0.448, 0.7301], ["O", 0.9128, 0.378, 0.9855], ["Ta", 0.9739, 0.2452, 0.8678], ["Zr", 0.4942, 0.3088, 0.4987], ["O", 0.95, 0.6837, 0.7523], ["O", 0.4225, 0.3011, 0.6454], ["Ta", 0.9374, 0.8387, 0.7552], ["O", 0.7782, 0.6926, 0.5037], ["O", 0.503, 0.7989, 0.6372], ["O", 0.6318, 0.9936, 0.7307], ["O", 0.4824, 0.7876, 0.5422], ["O", 0.9742, 0.9016, 0.8025], ["O", 0.8582, 0.2442, 0.8225], ["O", 0.5335, 0.7265, 0.7213], ["Zr", 0.4875, 0.6324, 0.66], ["O", 0.2263, 0.4304, 0.4997], ["Ta", 0.6613, 0.8226, 0.7309], ["O", 0.0686, 0.0704, 0.6786], ["Ta", 0.5928, 0.9348, 0.8239], ["O", 0.8098, 0.417, 0.468], ["Ta", 0.6493, 0.797, 0.6313], ["O", 0.5646, 0.5314, 0.9715], ["O", 0.334, 0.7969, 0.7424], ["O", 0.1139, 0.6347, 0.808], ["O", 0.3564, 0.7491, 0.817], ["O", 0.5254, 0.3797, 0.7575], ["O", 0.9729, 0.6169, 0.949], ["O", 0.4146, 0.4281, 0.8263], ["O", 0.0744, 0.2306, 0.9085], ["O", 0.7043, 0.8568, 0.679], ["O", 0.6809, 0.8433, 0.5798], ["O", 0.641, 0.8282, 0.8568], ["Ta", 0.6842, 0.1763, 0.9358], ["O", 0.6318, 0.4029, 0.5131], ["O", 0.657, 0.6535, 0.6439], ["O", 0.5146, 0.3811, 0.9082], ["Ta", 0.5817, 0.907, 0.5404], ["O", 0.9448, 0.4898, 0.7704], ["Ta", 0.6647, 0.3569, 0.7744], ["O", 0.7872, 0.5289, 0.9502], ["O", 0.3579, 0.9372, 0.5711], ["O", 0.3214, 0.3485, 0.9785], ["O", 0.0858, 0.2621, 0.7376], ["O", 0.8143, 0.6648, 0.8127], ["Ta", 0.8155, 0.5807, 0.7669], ["O", 0.3315, 0.6859, 0.6712], ["O", 0.2582, 0.1283, 0.7386], ["O", 0.0984, 0.5162, 0.5682], ["O", 0.1641, 0.6515, 0.7272], ["O", 0.1178, 0.2207, 0.4915], ["Ta", 0.2991, 0.2281, 0.6144], ["O", 0.2438, 0.673, 0.8949], ["O", 0.0838, 0.851, 0.7307], ["O", 0.2907, 0.1134, 0.9366], ["Zr", 0.2524, 0.4806, 0.5512], ["O", 0.2774, 0.3525, 0.8959], ["Ta", 0.1045, 0.1166, 0.5283], ["O", 0.6374, 0.5875, 0.4665], ["O", 0.8211, 0.2043, 0.8928], ["O", 0.1049, 0.0644, 0.7867], ["O", 0.4666, 0.9992, 0.5074], ["O", 0.6266, 0.0917, 0.6557], ["O", 0.6839, 0.7244, 0.9671], ["O", 0.5633, 0.6594, 0.8071], ["Ta", 0.084, 0.5578, 0.7603], ["O", 0.6664, 0.8992, 0.4973], ["O", 0.7115, 0.2295, 0.7442], ["O", 0.9814, 0.7728, 0.5504], ["O", 0.4159, 0.1901, 0.8673], ["O", 0.5922, 0.0441, 0.5682], ["O", 0.7613, 0.1864, 0.5941], ["O", 0.7998, 0.7157, 0.8941], ["O", 0.8173, 0.4624, 0.643], ["O", 0.4223, 0.3792, 0.4556], ["O", 0.8959, 0.8342, 0.4687], ["Ta", 0.2256, 0.0898, 0.6883], ["Ta", 0.6275, 0.1303, 0.709], ["O", 0.3194, 0.6323, 0.5568], ["O", 0.5919, 0.1906, 0.4729], ["Zr", 0.2128, 0.7246, 0.8412], ["O", 0.9056, 0.291, 0.6893], ["O", 0.9439, 0.3965, 0.8934], ["O", 0.7809, 0.858, 0.7649], ["O", 0.7598, 0.0617, 0.958], ["Ta", 0.1605, 0.2084, 0.78], ["O", 0.9832, 0.9017, 0.6246], ["O", 0.127, 0.8547, 0.8537], ["O", 0.3433, 0.3678, 0.7206], ["O", 0.3356, 0.1019, 0.6515], ["O", 0.2106, 0.056, 0.8534], ["Zr", 0.9656, 0.4889, 0.5976], ["O", 0.2953, 0.2757, 0.794], ["O", 0.188, 0.7928, 0.5829], ["O", 0.1144, 0.423, 0.9537], ["O", 0.1969, 0.6611, 0.9749], ["O", 0.4927, 0.1897, 0.7169], ["Ta", 0.3224, 0.7836, 0.5502], ["O", 0.7359, 0.6764, 0.7339], ["O", 0.6466, 0.5515, 0.8861], ["O", 0.1092, 0.7742, 0.6591], ["O", 0.4135, 0.7473, 0.9592], ["O", 0.8695, 0.3914, 0.5624], ["Zr", 0.5982, 0.1684, 0.6046], ["O", 0.5528, 0.8563, 0.7785], ["Ta", 0.7352, 0.1781, 0.8446], ["O", 0.1304, 0.1726, 0.9863], ["Ta", 0.042, 0.9176, 0.678], ["Ta", 0.075, 0.9919, 0.8346], ["O", 0.4695, 0.9864, 0.846], ["O", 0.0109, 0.0167, 0.5063], ["O", 0.1982, 0.4592, 0.7766], ["Ta", 0.4477, 0.7086, 0.7736], ["O", 0.3671, 0.2062, 0.5075], ["O", 0.2758, 0.8004, 0.5003], ["O", 0.5995, 0.335, 0.5916], ["O", 0.6853, 0.5568, 0.5559], ["Ta", 0.8588, 0.2402, 0.557], ["O", 0.6361, 0.2816, 0.8227], ["O", 0.7181, 0.4847, 0.7999], ["O", 0.0779, 0.261, 0.8256], ["Ta", 0.4753, 0.3439, 0.6929], ["O", 0.2207, 0.9306, 0.6855], ["O", 0.4261, 0.1735, 0.5832], ["O", 0.3885, 0.5703, 0.7632], ["O", 0.5546, 0.1765, 0.9634], ["O", 0.8139, 0.2055, 0.508], ["Zr", 0.3422, 0.0418, 0.8841], ["Ta", 0.2367, 0.7679, 0.7022], ["O", 0.9131, 0.5556, 0.5065], ["O", 0.9788, 0.0795, 0.8624], ["Ta", 0.8185, 0.6945, 0.9457]]}, "structure_after_r2scan": {"lattice_angstrom": [[12.219, 0.0, 0.0], [0.0, 12.219, 0.0], [0.0, 0.0, 34.06]], "sites_fractional": [["In", 0.9865, 0.9826, 0.4481], ["In", 0.2651, 0.3072, 0.4629], ["In", 0.9783, 0.504, 0.4473], ["In", 0.222, 0.7403, 0.4476], ["In", 0.521, 0.0521, 0.4501], ["In", 0.7612, 0.2625, 0.4571], ["In", 0.5263, 0.5099, 0.4317], ["In", 0.736, 0.7807, 0.452], ["As", 0.1216, 0.382, 0.4086], ["As", 0.3627, 0.1475, 0.4093], ["As", 0.129, 0.8839, 0.4019], ["As", 0.3695, 0.6323, 0.4044], ["As", 0.6464, 0.3662, 0.3968], ["As", 0.8728, 0.128, 0.4084], ["As", 0.6128, 0.8936, 0.4047], ["As", 0.8641, 0.6434, 0.4028], ["In", 0.0014, 0.2507, 0.3613], ["In", 0.2611, 0.0112, 0.3604], ["In", 0.0019, 0.7522, 0.3593], ["In", 0.2472, 0.4993, 0.3597], ["In", 0.4979, 0.25, 0.3601], ["In", 0.7524, 0.0041, 0.3595], ["In", 0.4993, 0.7552, 0.3591], ["In", 0.7591, 0.5077, 0.3575], ["As", 0.125, 0.125, 0.3139], ["As", 0.375, 0.375, 0.3139], ["As", 0.125, 0.625, 0.3139], ["As", 0.375, 0.875, 0.3139], ["As", 0.625, 0.125, 0.3139], ["As", 0.875, 0.375, 0.3139], ["As", 0.625, 0.625, 0.3139], ["As", 0.875, 0.875, 0.3139], ["In", 0.0, 0.0, 0.2691], ["In", 0.25, 0.25, 0.2691], ["In", 0.0, 0.5, 0.2691], ["In", 0.25, 0.75, 0.2691], ["In", 0.5, 0.0, 0.2691], ["In", 0.75, 0.25, 0.2691], ["In", 0.5, 0.5, 0.2691], ["In", 0.75, 0.75, 0.2691], ["As", 0.125, 0.375, 0.2242], ["As", 0.375, 0.125, 0.2242], ["As", 0.125, 0.875, 0.2242], ["As", 0.375, 0.625, 0.2242], ["As", 0.625, 0.375, 0.2242], ["As", 0.875, 0.125, 0.2242], ["As", 0.625, 0.875, 0.2242], ["As", 0.875, 0.625, 0.2242], ["In", 0.0, 0.25, 0.1794], ["In", 0.25, 0.0, 0.1794], ["In", 0.0, 0.75, 0.1794], ["In", 0.25, 0.5, 0.1794], ["In", 0.5, 0.25, 0.1794], ["In", 0.75, 0.0, 0.1794], ["In", 0.5, 0.75, 0.1794], ["In", 0.75, 0.5, 0.1794], ["As", 0.125, 0.125, 0.1345], ["As", 0.375, 0.375, 0.1345], ["As", 0.125, 0.625, 0.1345], ["As", 0.375, 0.875, 0.1345], ["As", 0.625, 0.125, 0.1345], ["As", 0.875, 0.375, 0.1345], ["As", 0.625, 0.625, 0.1345], ["As", 0.875, 0.875, 0.1345], ["In", 0.0032, 0.9954, 0.0913], ["In", 0.2542, 0.2456, 0.0898], ["In", 0.0005, 0.5003, 0.0915], ["In", 0.2576, 0.745, 0.0873], ["In", 0.5079, 0.9919, 0.087], ["In", 0.7518, 0.2412, 0.089], ["In", 0.504, 0.4957, 0.0895], ["In", 0.7525, 0.7464, 0.0882], ["As", 0.1339, 0.3845, 0.0485], ["As", 0.3653, 0.1101, 0.0429], ["As", 0.1264, 0.875, 0.045], ["As", 0.3785, 0.6079, 0.0413], ["As", 0.6189, 0.3605, 0.0426], ["As", 0.8733, 0.1053, 0.0439], ["As", 0.6231, 0.8556, 0.0393], ["As", 0.8862, 0.6214, 0.0427], ["In", 0.0101, 0.2432, 0.0133], ["In", 0.2161, 0.0191, 0.9936], ["In", 0.0382, 0.7315, 0.9953], ["In", 0.2424, 0.4948, 0.9917], ["In", 0.4586, 0.2602, 0.9997], ["In", 0.7879, 0.9391, 0.9979], ["In", 0.5269, 0.6887, 0.9919], ["In", 0.7799, 0.4595, 0.0067], ["O", 0.0781, 0.672, 0.4718], ["Ta", 0.8127, 0.3596, 0.6852], ["O", 0.9883, 0.6532, 0.6152], ["O", 0.701, 0.3245, 0.9445], ["Ta", 0.976, 0.4544, 0.9371], ["O", 0.6702, 0.2983, 0.6754], ["Ta", 0.7533, 0.5331, 0.5009], ["O", 0.7128, 0.0291, 0.8183], ["O", 0.252, 0.0275, 0.5176], ["O", 0.5329, 0.4895, 0.6879], ["O", 0.2946, 0.3616, 0.5958], ["O", 0.9326, 0.9166, 0.7], ["Zr", 0.6952, 0.6526, 0.8434], ["O", 0.5071, 0.5417, 0.6085], ["O", 0.8863, 0.8087, 0.9701], ["O", 0.0193, 0.1719, 0.5683], ["O", 0.1917, 0.8865, 0.9563], ["O", 0.247, 0.142, 0.5789], ["Ta", 0.272, 0.7697, 0.9354], ["Ta", 0.5825, 0.4644, 0.5697], ["O", 0.3157, 0.867, 0.8898], ["Ta", 0.0895, 0.3303, 0.6882], ["Ta", 0.6214, 0.452, 0.9249], ["Ta", 0.0728, 0.7753, 0.6008], ["Ta", 0.3787, 0.0699, 0.5456], ["Ta", 0.954, 0.7197, 0.5013], ["Zr", 0.2147, 0.2505, 0.9353], ["Ta", 0.3594, 0.4236, 0.7757], ["O", 0.0759, 0.3894, 0.6377], ["O", 0.222, 0.2436, 0.6668], ["O", 0.6322, 0.1242, 0.8849], ["O", 0.4554, 0.4275, 0.5407], ["Ta", 0.4082, 0.3154, 0.8603], ["O", 0.0871, 0.46, 0.7139], ["O", 0.8014, 0.4367, 0.7328], ["O", 0.9179, 0.3699, 0.9791], ["Ta", 0.974, 0.251, 0.8629], ["Zr", 0.5098, 0.3071, 0.4986], ["O", 0.9662, 0.6798, 0.7463], ["O", 0.4511, 0.2966, 0.6495], ["Ta", 0.9556, 0.8351, 0.7488], ["O", 0.7912, 0.6972, 0.5021], ["O", 0.5259, 0.794, 0.6327], ["O", 0.652, 0.9836, 0.7292], ["O", 0.5077, 0.791, 0.5362], ["O", 0.98, 0.8959, 0.7978], ["O", 0.841, 0.2582, 0.8165], ["O", 0.5491, 0.72, 0.7165], ["Zr", 0.508, 0.6306, 0.659], ["O", 0.2462, 0.4368, 0.5015], ["Ta", 0.6778, 0.8142, 0.7272], ["O", 0.0993, 0.0751, 0.6798], ["Ta", 0.5979, 0.9219, 0.8217], ["O", 0.8246, 0.4237, 0.4662], ["Ta", 0.6723, 0.7901, 0.6276], ["O", 0.5454, 0.5253, 0.9625], ["O", 0.3543, 0.7957, 0.74], ["O", 0.141, 0.6637, 0.8046], ["O", 0.3781, 0.7405, 0.8149], ["O", 0.5854, 0.3701, 0.7529], ["O", 0.9662, 0.607, 0.9474], ["O", 0.4428, 0.4313, 0.8228], ["O", 0.0699, 0.2327, 0.9039], ["O", 0.7243, 0.8494, 0.6759], ["O", 0.7039, 0.8381, 0.5761], ["O", 0.6419, 0.8113, 0.8533], ["Ta", 0.6808, 0.1697, 0.9345], ["O", 0.6479, 0.4048, 0.5104], ["O", 0.6776, 0.6467, 0.6406], ["O", 0.5131, 0.3611, 0.8995], ["Ta", 0.6069, 0.9112, 0.5382], ["O", 0.9714, 0.502, 0.7795], ["Ta", 0.7131, 0.341, 0.7785], ["O", 0.7749, 0.522, 0.9471], ["O", 0.3859, 0.933, 0.5713], ["O", 0.3215, 0.3381, 0.9726], ["O", 0.1381, 0.2639, 0.7398], ["O", 0.8273, 0.6709, 0.8103], ["Ta", 0.8367, 0.5795, 0.7668], ["O", 0.3516, 0.6852, 0.6682], ["O", 0.2894, 0.113, 0.7463], ["O", 0.129, 0.5228, 0.5719], ["O", 0.1846, 0.6463, 0.7234], ["O", 0.1415, 0.2255, 0.4957], ["Ta", 0.3264, 0.2299, 0.6188], ["O", 0.2297, 0.6713, 0.8934], ["O", 0.1042, 0.8459, 0.727], ["O", 0.2869, 0.1058, 0.9246], ["Zr", 0.2803, 0.4824, 0.553], ["O", 0.2823, 0.3355, 0.8877], ["Ta", 0.1257, 0.1156, 0.53], ["O", 0.648, 0.5929, 0.4655], ["O", 0.8225, 0.2056, 0.8888], ["O", 0.0895, 0.0702, 0.7769], ["O", 0.4879, 0.0051, 0.5087], ["O", 0.6558, 0.0864, 0.6556], ["O", 0.6747, 0.7193, 0.9626], ["O", 0.5816, 0.6486, 0.8007], ["Ta", 0.1046, 0.5685, 0.763], ["O", 0.6895, 0.9087, 0.4946], ["O", 0.7509, 0.22, 0.7407], ["O", 0.0004, 0.7781, 0.5486], ["O", 0.4251, 0.1669, 0.8616], ["O", 0.6228, 0.0453, 0.5684], ["O", 0.7881, 0.1918, 0.5981], ["O", 0.801, 0.7046, 0.8914], ["O", 0.8536, 0.4517, 0.6476], ["O", 0.4333, 0.3768, 0.4557], ["O", 0.9101, 0.837, 0.4672], ["Ta", 0.2552, 0.0903, 0.6935], ["Ta", 0.6573, 0.1221, 0.7091], ["O", 0.3498, 0.6339, 0.5548], ["O", 0.607, 0.1909, 0.4722], ["Zr", 0.2353, 0.749, 0.8434], ["O", 0.9423, 0.2749, 0.6894], ["O", 0.9455, 0.4011, 0.8864], ["O", 0.8011, 0.8512, 0.7584], ["O", 0.7633, 0.0595, 0.9561], ["Ta", 0.188, 0.1943, 0.7841], ["O", 0.0179, 0.9106, 0.6207], ["O", 0.1365, 0.8784, 0.849], ["O", 0.3777, 0.3541, 0.7266], ["O", 0.3625, 0.0988, 0.6563], ["O", 0.2165, 0.0769, 0.835], ["Zr", 0.9983, 0.4912, 0.6021], ["O", 0.313, 0.2804, 0.8044], ["O", 0.2116, 0.7912, 0.5788], ["O", 0.121, 0.4241, 0.9474], ["O", 0.1905, 0.6638, 0.973], ["O", 0.5237, 0.1812, 0.7177], ["Ta", 0.3493, 0.7841, 0.547], ["O", 0.7502, 0.6672, 0.7323], ["O", 0.6479, 0.5353, 0.8808], ["O", 0.1366, 0.7789, 0.6556], ["O", 0.4092, 0.7542, 0.9551], ["O", 0.9077, 0.3909, 0.5669], ["Zr", 0.6241, 0.1666, 0.606], ["O", 0.5687, 0.8463, 0.7746], ["Ta", 0.7344, 0.1666, 0.8434], ["O", 0.1324, 0.1659, 0.9802], ["Ta", 0.0702, 0.9238, 0.6748], ["Ta", 0.0684, 0.9996, 0.8257], ["O", 0.4689, 0.9683, 0.8412], ["O", 0.031, 0.0239, 0.5043], ["O", 0.2142, 0.4668, 0.7808], ["Ta", 0.4631, 0.7037, 0.7705], ["O", 0.3874, 0.2039, 0.51], ["O", 0.2954, 0.7985, 0.4978], ["O", 0.6214, 0.3316, 0.5898], ["O", 0.7057, 0.5537, 0.5551], ["Ta", 0.8847, 0.2419, 0.5604], ["O", 0.6332, 0.2651, 0.8206], ["O", 0.7435, 0.4818, 0.801], ["O", 0.0787, 0.2601, 0.822], ["Ta", 0.5117, 0.3415, 0.6969], ["O", 0.2439, 0.9324, 0.6859], ["O", 0.4509, 0.1684, 0.5868], ["O", 0.4052, 0.5649, 0.758], ["O", 0.552, 0.1634, 0.9618], ["O", 0.8321, 0.216, 0.5115], ["Zr", 0.3332, 0.0305, 0.8735], ["Ta", 0.2561, 0.7644, 0.7], ["O", 0.9245, 0.5601, 0.5064], ["O", 0.9708, 0.0854, 0.8541], ["Ta", 0.8103, 0.6848, 0.9433]]}, "definitions": "The barrier for holes is the channel's valence edge less the insulator's, and that for electrons is the insulator's conduction edge less the channel's. By our own rule, the glass's valence edge passes over one filled level for every 20 anions, which in oxides usually puts it 0.2 to 0.7 eV under the highest, and with nitrogen can put it further. Its conduction edge passes over up to as many empty levels that are spread over fewer than ten atoms.", "run_times": ["r²SCAN and HSE06 on the channel's crystal in our DFT code (8 atoms): 52 s on 16 vCPUs (AMD EPYC).", "melt, quench and vibrations of the glass with PET-MAD, 6 runs (102 atoms): 1,715 to 2,335 s each on 4 vCPUs (AMD EPYC).", "r²SCAN relaxation of the glass in our DFT code, 6 runs (102 atoms): 155 to 706 s each on 16 vCPUs (AMD EPYC, Intel Xeon).", "levels of the glass in our DFT code, once with HSE06 and twice with dielectric-dependent PBE0, 6 runs (102 atoms): 249 to 494 s each on 16 vCPUs (AMD EPYC, Intel Xeon).", "melt and quench of the insulator on the channel with PET-MAD, 10 runs (253 atoms): 790 to 1,786 s each on 16 vCPUs (AMD EPYC, Intel Xeon).", "r²SCAN relaxation of the stack in our DFT code, 10 runs (253 atoms): 319 to 765 s each on 16 vCPUs (AMD EPYC, Intel Xeon)."]}